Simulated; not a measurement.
{"formula": "BeO", "space_group": "P6_3mc", "property": "an insulator's band gap by Slater's half-occupation idea, a semilocal stand-in for GW", "method": {"name": "the DFT-1/2 method, starting from the crystal as relaxed in r²SCAN", "program": "VASP 6.6.1; Quantum ESPRESSO 7.5 for the free atoms' tabulated potentials", "run_in": "PBEsol-1/2", "in_general": "Ferreira, Marques and Teles's method (2008) adds to PBEsol the change in an atom's potential on losing half an electron, cut off to give the widest gap. It is self-consistent, without spin–orbit coupling. Against Tran and Blaha's measured gaps (2017), ours average 0.3 eV too wide for 32 semiconductors (at worst 1.0), and too narrow for five wide-gap oxides (0.5), seven wide-gap halides (1.0), and copper(I) oxide and halides (0.9). Quantum ESPRESSO's atomic code gives that change in the potential, and VASP the levels. Our own scripts trim the change, add it to the PAW data, choose the shells and radii, and find the band edges.", "caveats": ["Its base functional and its rule for d shells were kept here partly because the alternatives overshot measured gaps further, and this crystal may have been among those compared."]}, "structure": {"cell": {"a": 2.69, "c": 4.37}, "sites": [["Be", "2b", "1/3", "2/3", 0], ["O", "2b", "1/3", "2/3", 0.3777]], "relaxed_in": "r²SCAN", "starting_structure": "a measured one from the Crystallography Open Database"}, "values": {"band_gap_in_PBEsol-1/2_in_eV": 10.29, "excess_of_the_least_direct_gap_over_the_band_gap_in_PBEsol-1/2_in_eV": 0}, "notes_on_the_results": {"notes": ["Band gap in PBEsol-1/2, by VASP, on the structure that r²SCAN gave: 10.29 eV, direct, at Γ.", "In plain PBEsol, the valence top's projection on the atoms' orbitals is 96% O p. Half an electron was taken from O 2p.", "The radius was scanned on a coarser k-mesh, where plain PBEsol gives a gap of 7.54 eV. With O 2p's potential cut off at 1.06, 1.24 and 1.45 Å, the gap is 9.64, 10.20 and 10.18 eV, so 1.33 Å was taken, at the peak of a curve through those.", "With the correction, the projection is 96% O p at the valence top, and 60% O s and 40% Be s at the conduction bottom. Only 45% of the bottom projects on the atoms' orbitals, so much of it lies outside their spheres, which those shares don't show.", "Band gap in r²SCAN itself, by our DFT code in the ground state: 8.55 eV, direct, at Γ."]}, "run_times": {"this_calculation": ["VASP, PBEsol-1/2 ground state and band-edge search, with the coarser runs that choose the correction (4 atoms, 486 k-points): 20 s on 16 vCPUs (AMD EPYC)."]}}